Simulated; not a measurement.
{"formula": "CaTiRuO6", "space_group": "P-3", "property": "relaxed structure and formation energy", "method": {"name": "r²SCAN", "program": "dft", "known_error": "On oxides and halides in our tests, it missed measured formation enthalpies by 0.07 eV per atom and volumes by 1% on average. Its competing phases and elements may have used one too. Put on one zero, their energies agreed within 0.13 meV per atom in nine of ten, but about one magnetic run in fifty ended in another state."}, "notes": ["A learned potential took the relaxation's first steps, and DFT finished it. No distortion of lower symmetry was looked for, except any that an order of spins or orbitals brings, so the crystal may be unstable against one.", "The hull is built from a list of measured and predicted phases of these elements, in the same method. Most of those were relaxed by a learned potential and then loosely by DFT, which in a few left the potential's cell as it was.", "In our tests the cohesive energies of 22 transition metals missed by 0.4 eV per atom on average, and a compound carries its elements' errors in proportion.", "The states at the Fermi level are averaged over about 0.1 eV.", "A label such as Ca1 counts that element's sites, in the structure's order.", "Our list of phases has no other structure of this formula, so none was compared.", "Without a U, r²SCAN can turn an insulating oxide or halide with moments into a metal.", "The calculation leaves out spin–orbit coupling, which is strong on Ru, and can change or remove the moments, and with them the order and any gap.", "r²SCAN can give a metal moments that are too large, or that the real one lacks, and can choose the wrong order."], "values": {"formation_energy_eV_per_atom": -2.27, "energy_above_hull_meV_per_atom": 75, "cohesive_energy_eV_per_atom": 5.62, "band_gap_eV": 0.0, "states_at_fermi_level_per_eV_per_atom": 0.46, "unenhanced_sommerfeld_coefficient_mJ_per_K2_per_mol_of_atoms": 1.09, "density_g_per_cm3": 4.21, "volume_Å3_per_atom": 12.48, "magnetic_order": "ferromagnetic", "kind_of_order_is_decided_in_this_method": true, "net_moment_μB_per_formula_unit": 2.0, "dimensions_of_bonding": 3, "is_polar": false, "nearest_neighbours_Å": {"Ru–O": 1.87, "Ti–O": 1.88, "Ca–O": 2.36}, "neighbours": {"Ca1": "6 O at 2.37 Å [CaO₆ octahedron, angles 86 to 94°]", "Ca2": "6 O at 2.36 Å [CaO₆ octahedron]", "Ti": "6 O (3 at 1.88 and 3 at 2.04 Å) [TiO₆ octahedron, angles 79 to 99°]", "Ru": "6 O (3 at 1.87 and 3 at 1.96 Å) [RuO₆ octahedron, angles 82 to 95°]", "O1": "1 Ru at 1.87 Å, 1 Ti at 2.04 Å (Ru–O–Ti 98°) and 1 Ca at 2.36 Å", "O2": "1 Ti at 1.88 Å, 1 Ru at 1.96 Å (Ti–O–Ru 101°) and 1 Ca at 2.37 Å"}, "shortest_distances_of_other_pairs_Å": {"Ti–Ru": 2.96, "Ca–Ti": 3.77, "Ca–Ru": 3.79}, "lowest_mixture_of_other_formulas": [{"formula": "CaRu2O6", "space_group": "Pnma", "share_of_atoms": 0.5, "formation_energy_eV_per_atom": -1.658, "structure_is_by_analogy": true}, {"formula": "CaTi2O5", "space_group": "Pbam", "share_of_atoms": 0.444, "formation_energy_eV_per_atom": -3.408, "structure_is_by_analogy": true}, {"formula": "O2", "space_group": "C2/m", "share_of_atoms": 0.056, "formation_energy_eV_per_atom": -0.028, "structure_is_from": "the Materials Project"}], "energy_above_that_mixture_meV_per_atom": 75}, "structure": {"cell": {"a": 5.101, "c": 9.966}, "sites": [["Ca", "1a", 0, 0, 0], ["Ca", "1b", 0, 0, 0.5], ["Ti", "2d", "1/3", "2/3", 0.2363], ["Ru", "2d", "1/3", "2/3", 0.7396], ["O", "6g", 0.005, 0.3742, 0.6414], ["O", "6g", 0.0076, 0.6371, 0.8541]], "relaxed_in": "r²SCAN", "before_relaxation": {"source": "a calculated one from the Alexandria database", "space_group": "P-31c", "cell": {"a": 5.152, "c": 10.127}, "sites": [["Ca", "2b", 0, 0, 0], ["Ti", "2c", "1/3", "2/3", 0.25], ["Ru", "2d", "2/3", "1/3", 0.25], ["O", "12i", 0.0045, 0.3702, 0.6442]]}}, "notes_on_the_results": {"notes": ["The crystal's relaxation began in space group P-31c with 18 atoms in the primitive cell, and didn't keep that symmetry.", "Through its 6 O, each Ca shares corners with 6 Ti and 6 Ru. Through its 6 O, Ti shares edges with 3 Ru, and corners with 6 Ca. Through its 6 O, Ru shares edges with 3 Ti, and corners with 6 Ca.", "The formation energy is relative to fcc Ca, ω-Ti (lower in r²SCAN than its usual form), hcp Ru and O₂ molecules.", "Its Fermi level lies about 0.3 eV below a gap of about 0.6 eV, with 2 holes between them for every 18 atoms."]}, "run_times": {"relaxation_and_ground_state": ["The learned potential PET-MAD, first guess at the structure, which DFT may not use (18 atoms): 10 s on 4 vCPUs (AMD EPYC).", "r²SCAN single point, 5 runs (18 atoms): from 7 s (150 k-points, light settings) to 23 s (150 k-points, spin-polarised, light settings) on 4 vCPUs (AMD EPYC), summing to 65 s.", "r²SCAN single point, 15 runs (spin-polarised): from 8 s (18 atoms, 192 k-points, light settings) to 3.1 min (36 atoms, 300 k-points) on 16 vCPUs (AMD EPYC), summing to 11 min.", "r²SCAN relaxation, 9 runs (spin-polarised): from 29 s (18 atoms, 256 k-points, 6 steps) to 4.0 min (36 atoms, 96 k-points, 22 steps) on 16 vCPUs (AMD EPYC), summing to 17 min.", "r²SCAN single point with band energies, 2 runs (18 atoms, 480 k-points, spin-polarised): 66 s (bands at 110 k-points) and 93 s (bands at 562 k-points) on 16 vCPUs (AMD EPYC).", "Together these used 8.2 vCPU-hours."]}}